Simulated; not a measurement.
{"formula": "Pd6PtAu5", "space_group": "Cmmm", "property": "electric field gradients and quadrupole couplings", "method": {"name": "r²SCAN", "program": "dft", "known_error": "In our tests on 74 crystals, 83 quadrupole couplings of various elements lay typically 10% from the measured ones, and within 25% four times in five, though small ones can be far off."}, "notes": ["Spin–orbit coupling is left out, which can move the gradients at and beside Pt and Au. In our tests it moved some heavy elements' by next to nothing, and Bi's in Bi₂Se₃ by over half."], "caution": "Some of these results are doubtful; see the notes after them.", "structure": {"cell": {"a": 3.992, "b": 12.062, "c": 7.963}, "sites": [["Pd", "4k", 0, 0, 0.245], ["Pd", "8n", 0, 0.3343, 0.2486], ["Pt", "2b", 0.5, 0, 0], ["Au", "2c", 0.5, 0, 0.5], ["Au", "4i", 0, 0.1659, 0], ["Au", "4j", 0, 0.1666, 0.5]], "relaxed_in": "r²SCAN", "starting_structure": "a calculated one from the Alexandria database"}, "values": {"sites": null}, "ground_state": {"method": "r²SCAN", "program": "dft", "energy_above_hull_meV_per_atom": 30, "magnetic_order": "none"}, "notes_on_the_results": {"notes": ["The gradients are for atoms at rest. Vzz is the tensor's principal value of largest size, in 10²¹ V/m², and η its asymmetry. C_Q is the size of eQVzz/h, for ¹⁹⁷Au, which has spin 3/2 and Q = +547 mb (Stone, IAEA, INDC(NDS)-0833, 2021). A site's number counts its element's sites in the structure's order. None is given as a value, since a gradient at Au didn't settle.", "At Au1, Vzz = −3.15 along b and η = 0.27, so ¹⁹⁷Au has C_Q = 41.6 MHz and its NQR line at 21.1 MHz. A coarser mesh of k-points changes it by 11%.", "The gradient at Au2 didn't settle, since its Vzz of about +0.82 changes by 0.30 on a coarser mesh of k-points.", "At Au3, Vzz = +1.11 along b and η = 0.90, so ¹⁹⁷Au has C_Q = 14.6 MHz and its NQR line at 8.25 MHz. A coarser mesh of k-points changes it by 15%.", "By Löwdin's projections, Au1's d orbitals hold 9.73 electrons, and dxy + dx²−y² − (dxz + dyz)/2 − dz² is −0.01, with z along the axis of Vzz; Au3's d orbitals hold 9.73 electrons, and dxy + dx²−y² − (dxz + dyz)/2 − dz² is +0.01, with z along the axis of Vzz. These counts move charge from anions to cations, so they compare only between sites with like neighbours, and to about 0.03 electron. A positive imbalance makes Vzz more positive, but uneven p orbitals, which aren't counted, often outweigh it.", "Vzz at other sites: Pd1 +2.17, Pd2 −2.37, Pt −5.20.", "At another element's site that isn't called unsure, a coarser mesh of k-points may change the gradient by up to a quarter, or by 0.04 × 10²¹ V/m² where it is small."]}, "run_times": {"this_property": ["r²SCAN single point with electric field gradients (12 atoms, 960 k-points, 800 eV cutoff): 39 s on 16 vCPUs (AMD EPYC).", "r²SCAN single point with electric field gradients (12 atoms, 432 k-points, 800 eV cutoff): 2.6 min on 4 vCPUs (Intel Xeon).", "r²SCAN single point (12 atoms, 480 k-points): 31 s on 16 vCPUs (Intel Xeon).", "Together these used 29 vCPU-minutes."]}}